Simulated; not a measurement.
{"formula": "Y4Rh2IrGa", "space_group": "P4/mmm", "property": "relaxed structure and formation energy", "method": {"name": "r²SCAN", "program": "dft", "known_error": "On alloys and other crystals with few anions or none in our tests, it missed measured formation enthalpies by 0.05 eV per atom and volumes by 1.5% on average. Its competing phases and elements may have used any of our builds. Put on one zero, their energies agreed within 0.13 meV per atom in nine of ten, but about one magnetic run in fifty ended in another state."}, "notes": ["A learned potential took the relaxation's first steps, and DFT finished it. No distortion of lower symmetry was looked for, except any that an order of spins or orbitals brings, so the crystal may be unstable against one.", "The values with spin–orbit coupling rest on a further run, with no atom moved. All the others leave it out.", "The hull is built from a list of measured and predicted phases of these elements, in the same method. Most of those were relaxed by a learned potential and then loosely by DFT, which in a few left the potential's cell as it was.", "In our tests the cohesive energies of 22 transition metals missed by 0.4 eV per atom on average, and a compound carries its elements' errors in proportion.", "The states at the Fermi level are averaged over about 0.1 eV.", "A label such as Rh1 counts that element's sites, in the structure's order.", "The formation energy is relative to hcp Y (ferromagnetic in r²SCAN, unlike the real metal; the moments lower that metal by about 40 meV per Y atom), fcc Rh, fcc Ir and α-Ga.", "Our list of phases has no other structure of this formula, so none was compared."], "structure": {"cell": {"a": 4.873, "c": 6.964}, "sites": [["Y", "4i", 0, 0.5, 0.2576], ["Rh", "1a", 0, 0, 0], ["Rh", "1d", 0.5, 0.5, 0.5], ["Ir", "1b", 0, 0, 0.5], ["Ga", "1c", 0.5, 0.5, 0]], "relaxed_in": "r²SCAN", "before_relaxation": {"source": "a calculated one from the Open Quantum Materials Database", "space_group": "P4/mmm", "cell": {"a": 4.89, "c": 7.02}, "sites": [["Y", "4i", 0, 0.5, 0.258], ["Rh", "1a", 0, 0, 0], ["Rh", "1d", 0.5, 0.5, 0.5], ["Ir", "1b", 0, 0, 0.5], ["Ga", "1c", 0.5, 0.5, 0]]}}, "values": {"formation_energy_eV_per_atom": -0.793, "energy_above_hull_meV_per_atom": 86, "cohesive_energy_eV_per_atom": 5.46, "band_gap_eV": 0.0, "states_at_fermi_level_per_eV_per_atom": 0.54, "unenhanced_sommerfeld_coefficient_mJ_per_K2_per_mol_of_atoms": 1.27, "density_g_per_cm3": 8.27, "volume_Å3_per_atom": 20.67, "magnetic_order": "none", "formation_energy_with_spin_orbit_eV_per_atom": -0.785, "band_gap_with_spin_orbit_eV": 0.0, "states_at_fermi_level_with_spin_orbit_per_eV_per_atom": 0.57, "dimensions_of_bonding": 3, "is_polar": false, "nearest_neighbours_Å": {"Y–Ir": 2.96, "Y–Rh": 2.96, "Y–Ga": 3.03}, "neighbours": {"Y": "4 Rh (2 at 2.96 and 2 at 3.03 Å), 2 Ir at 2.96 Å, 2 Ga at 3.03 Å and 6 Y (1 at 3.38, 4 at 3.45 and 1 at 3.59 Å)", "Rh1": "8 Y at 3.03 Å, 4 Ga at 3.45 Å and 2 Ir at 3.48 Å", "Rh2": "8 Y at 2.96 Å, 4 Ir at 3.45 Å and 2 Ga at 3.48 Å", "Ir": "8 Y at 2.96 Å and 6 Rh (4 at 3.45 and 2 at 3.48 Å)", "Ga": "8 Y at 3.03 Å and 6 Rh (4 at 3.45 and 2 at 3.48 Å)"}, "lowest_mixture_of_other_formulas": [{"formula": "Y3Rh2Ga2", "space_group": "Pbcm", "share_of_atoms": 0.438, "formation_energy_eV_per_atom": -0.89, "structure_is_by_analogy": true}, {"formula": "Y4RhIr2", "space_group": "R-3m", "share_of_atoms": 0.438, "formation_energy_eV_per_atom": -0.87, "structure_is_from": "Alexandria"}, {"formula": "YRh", "space_group": "Pm-3m", "share_of_atoms": 0.125, "formation_energy_eV_per_atom": -0.874, "structure_is_from": "the Materials Project"}], "energy_above_that_mixture_meV_per_atom": 86}, "notes_on_the_results": {"notes": ["No lower state came from starting with parallel or opposed spins. The first, coarse run had moments, which died in the relaxation."]}, "run_times": {"relaxation_and_ground_state": ["The learned potential PET-MAD, first guess at the structure, which DFT may not use (8 atoms): 14 s on 4 vCPUs (AMD EPYC).", "r²SCAN single point, 13 runs: from 10 s (8 atoms, 245 k-points, light settings) to 1.8 min (16 atoms, 100 k-points, spin-polarised, light settings) on 4 vCPUs (Intel Xeon), summing to 5.8 min.", "r²SCAN single point, 2 runs (16 atoms, spin-polarised, light settings): 8 s (96 k-points) and 12 s (128 k-points) on 16 vCPUs (AMD EPYC).", "r²SCAN relaxation, 3 runs (8 atoms, 5 steps): from 7 s (490 k-points) to 11 s (256 k-points, spin-polarised) on 16 vCPUs (AMD EPYC), summing to 26 s.", "r²SCAN single point with band energies (8 atoms, 256 k-points, bands at 129 k-points): 29 s on 4 vCPUs (Intel Xeon).", "r²SCAN single point with density of states (8 atoms, 108 k-points, 864-point k-mesh for the density of states): 15 s on 4 vCPUs (Intel Xeon).", "r²SCAN+SOC single point with density of states (8 atoms, 108 k-points, 864-point k-mesh for the density of states): 15 s on 16 vCPUs (AMD EPYC).", "Together these used 43 vCPU-minutes."]}}